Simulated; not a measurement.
{"formula": "BaZn(CO3)F2", "space_group": "P6_3/m", "property": "point defect", "of": {"defect": "S on F's site"}, "method": {"name": "HSE06 supercell at one k-point, with the atoms held where r²SCAN left them after a search in PBEsol, and corrected for its size", "program": "VASP 6.6.1, with our DFT code for the band gap and the permittivities, and pydefect 0.10.1 for the correction", "known_error": "Only two deep acceptors' levels were checked, which were 0.06 and 0.13 eV deeper than measured."}, "notes": ["Charges from +3 to −1 were calculated, in a supercell of 64 atoms whose images lie 9.7 Å apart. There, at one mean-value k-point, away from Γ, VASP relaxed 16 defect structures with PBEsol, and then, with r²SCAN, the best at each charge that the defect held. A relaxation stops, often at its first step in the second functional, once it is predicted to gain under 4 meV more in the first or 8 meV in the second, and that gain is counted. One that runs out of steps may have up to 50 meV left. The size correction (after Kumagai and Oba) uses a static permittivity of 7.8 to 11.6 by axis.", "The remaining notes are on the crystal's structure and ground state.", "The gap in r²SCAN is typically 20 to 30% too narrow, by our tests."], "caution": "Some of these results are doubtful; see the notes after them.", "values": {"host_band_gap_eV": 7.14, "stable_charges": [3, 1, 0, -1], "further_charges_may_be_stable": true, "transition_levels": [{"charges": "+3/+1", "above_valence_band_eV": 1.4, "below_conduction_band_eV": 5.74}, {"charges": "+1/0", "above_valence_band_eV": 2.34, "below_conduction_band_eV": 4.8}, {"charges": "0/-1", "above_valence_band_eV": 2.99, "below_conduction_band_eV": 4.15}]}, "structure": {"cell": {"a": 4.853, "c": 9.812}, "sites": [["Ba", "2b", 0, 0, 0], ["Zn", "2c", "1/3", "2/3", 0.25], ["C", "2d", "2/3", "1/3", 0.25], ["O", "6h", 0.3777, 0.1036, 0.25], ["F", "4f", "1/3", "2/3", 0.0456]], "relaxed_in": "r²SCAN", "starting_structure": "a measured one from the Crystallography Open Database"}, "ground_state": {"method": "r²SCAN", "program": "our DFT code", "energy_above_hull_meV_per_atom": 0, "magnetic_order": "none"}, "notes_on_the_results": {"notes": ["VASP then ran HSE06 on five of the defect's structures and on the perfect cell, with the atoms held. Those are the states that were stable in r²SCAN or might become so, and the hybrid hasn't tested any other charge. The valence-band top is the perfect cell's highest level, moved by r²SCAN's step from its k-point to the true top, and the gap of 7.1 eV is HSE06's by our DFT code.", "As the Fermi level rises through the gap, the defect's charge goes from +3 to +1, then 0, then −1. (+3/+1) lies 1.40 eV above the valence-band top and 5.74 eV below the conduction-band bottom. It takes more than one electron at once (negative U), and there the charge +2 lies 0.49 eV higher. (+1/0) lies 2.34 eV above the valence-band top and 4.80 eV below the conduction-band bottom. (0/−1) lies 2.99 eV above the valence-band top and 4.15 eV below the conduction-band bottom.", "Counting from the valence-band top, the study from r²SCAN's energies, in the same gap, has (+3/+1) at 1.32 eV; (+1/0) at 2.09 eV; (0/−1) at 3.04 eV.", "At a charge of −1, it has 1 Zn at 2.17 Å, 1 C at 2.86 Å and 3 Ba at 2.89 to 2.95 Å, where F had 1 Zn at 2.01 Å, 3 Ba at 2.84 Å and 1 C at 2.90 Å. At a charge of 0, with one unpaired electron and 79% of the atoms' spin on one S, it has 1 Zn at 2.25 Å, 1 F at 2.69 Å, 1 C at 2.85 Å and 3 Ba at 2.96 to 3.08 Å, where F had 1 Zn at 2.01 Å, 3 Ba at 2.84 Å and 1 C at 2.90 Å. At a charge of +1, it has 1 F at 1.73 Å and 2 Ba at 2.94 to 3.01 Å, where F had 1 Zn at 2.01 Å and 3 Ba at 2.84 Å (of which 1 Ba is now 3.27 Å away and 1 Zn is now 2.33 Å away), and lies 0.4 Å off the site, and one F atom has moved 0.8 Å towards the defect's site. At a charge of +3, it has 1 O at 1.67 Å, 2 F at 1.81 to 1.91 Å and 1 Ba at 2.86 Å, where F had 1 Zn at 2.01 Å and 3 Ba at 2.84 Å (of which 2 Ba are now 3.11 to 3.85 Å away and 1 Zn is now 3.09 Å away), and lies 1.2 Å off the site, and one F atom has moved 1.3 Å towards the defect's site.", "No charge more positive than +3 was calculated, though it may reach one, so a level may be missing. Only the nearest neighbours are listed, so longer bonds may be left out.", "HSE06 often makes so wide a gap too narrow, by a few tenths of an eV or, in the widest, by over 2 eV, so levels may lie further from one edge or both than is given, and one just inside the true gap may be missed."]}, "run_times": {"this_property": ["Our DFT code, r²SCAN single point (16 atoms, 75 k-points): 8 s on 4 vCPUs (AMD EPYC).", "Our DFT code, HSE06 single point with band energies (16 atoms, 32 k-points, bands at 1 k-point): 26 s on 16 vCPUs (AMD EPYC).", "Our DFT code, r²SCAN single point with band energies (16 atoms, 108 k-points, bands at 4 k-points): 12 s on 4 vCPUs (AMD EPYC).", "Our DFT code, r²SCAN DFPT Γ-point phonons, permittivity and Born charges with their ground state (16 atoms, 75 k-points, further k-points of its own for the field's response): 21 s on 16 vCPUs (AMD EPYC).", "pydefect, finite-size charge corrections, 22 runs: 2 to 3 s each on 4 vCPUs (AMD EPYC), summing to 56 s.", "Its runs, timed or not, include those on the perfect crystal, and the semilocal search for the defect's structures."]}}